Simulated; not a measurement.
{"property": "migration barrier, by several methods", "host": "BN", "host_structure": "zinc-blende", "defect": "interstitial Al", "charge": 1, "unpaired_electrons": 0, "definition": "The highest point of the lowest path that was found on which the guest can travel without end in at least one direction, counted from the defect's lowest form (a form is a relaxed local minimum), at a fixed charge and spin. As for diffusion in equilibrium, the path needn't pass through that form, though a guest that starts there has to get out of it first. The guest may take a host atom's site while that atom stays beside it (within 3.3 Å for the lowest form, unless the path has a lower one, and about 4.7 Å on the way, or 0.3 Å more in the larger cell). It leaves out the energy to form the defect, and any trapping at others. That path is r²SCAN's, for travel in all three dimensions. A rough first look in r²SCAN tried the charges +3 and +1. This one was taken as the lowest of those over part of the gap. It needn't be the stable one at a given Fermi level.", "in_every_method": "The structures are r²SCAN's, in fixed supercells on the host's r²SCAN lattice, and the other methods' values are at those. A method shares the doubts of those that it builds on. There is no zero-point, thermal or spin–orbit term, and the two functionals have no added dispersion term. The values are for supercells with no spin polarisation, and a state with opposite moments on two parts of the defect can be lower. A charged cell has a uniform background, and no correction, which would nearly cancel in a barrier.", "check_against_measurements": "Only the two functionals were set against measurements of anything like this defect. The search can miss a lower form or path, which no later method would mend, and a measured barrier can include trapping or be along a harder direction.", "methods": [{"method": "r²SCAN", "program": "dft", "how": "Plane-wave PAW DFT, on the host's r²SCAN lattice, with the supercell fixed and all atoms free. Forms were relaxed from many starts and joined by climbing-image elastic bands, in r²SCAN at 420 eV, in 128 sites with one mean-value k-point. The search then went on from its low forms and hops in 432 sites with the Γ point. In all it took 200 relaxations and 241 bands in r²SCAN. r²SCAN's barrier is from single points on the deciding structures, at 520 eV with one mean-value k-point. Those runs were made earlier, and aren't among the times below.", "known_error": "It missed 10 loosely measured barriers of interstitials, most in nitrides, by 0.43 eV on average (at worst 1.15 too low).", "doubts": ["Some of these results are doubtful; see the notes after them."], "barrier_eV": 4.08, "notes_on_the_results": {"doubts": ["At the highest saddle the closed shell isn't the lowest electronic state. With opposite spins free to part, and no net moment, a single point is lower in r²SCAN by 0.06 eV; in HSE06, on r²SCAN's structure in the smaller cell, by 0.19 eV; in HSE06, at its own highest saddle in the smaller cell, by 0.09 eV. The barrier as calculated is the closed shell's, and so may be too high, though another hop, which wasn't tested, could limit its fall. That was in the earlier runs, in which HSE06 also relaxed the structures."]}}, {"method": "HSE06", "program": "dft", "how": "r²SCAN's value, plus the change from r²SCAN to HSE06 in self-consistent single points, in 128 sites at 520 eV with one mean-value k-point.", "known_error": "With its own structures it did about as well as r²SCAN on those.", "barrier_eV": 4.18}, {"method": "RPA+ on r²SCAN's orbitals", "program": "dft", "how": "r²SCAN's value, plus the change from r²SCAN to exact exchange with random-phase correlation and a local short-range correction, evaluated once on r²SCAN's orbitals. That is for the whole cell of 128 sites at 500 eV, without the cores' correlation, at the one k-point (½, ½, 0).", "known_error": "It wasn't checked on this sort of defect, and was no nearer than r²SCAN to other guests' measured barriers. Another k-point moved its change by up to 0.24 eV in a test with a small gap, and by 0.03 or less in four others.", "barrier_eV": 4.23, "each_run_with_its_scf": ["11.8 minutes on 32 vCPUs, with 21 GiB", "13.6 minutes on 32 vCPUs, with 21 GiB"]}, {"method": "RPA+ on HSE06's orbitals", "program": "dft", "how": "HSE06's value, plus the change from HSE06 to exact exchange with random-phase correlation and a local short-range correction, evaluated once on HSE06's orbitals. That is for the whole cell of 128 sites at 500 eV, without the cores' correlation, at the one k-point (½, ½, 0).", "known_error": "It wasn't checked on this sort of defect, and was no nearer than r²SCAN to other guests' measured barriers. Other k-points moved its change by up to 0.05 eV in five hops in Si and Ge.", "barrier_eV": 4.23, "each_run_with_its_scf": ["16.1 minutes on 32 vCPUs, with 27 GiB", "16.2 minutes on 32 vCPUs, with 27 GiB"]}, {"method": "CCSD(T) embedded in RPA+", "program": "dft", "how": "The value in RPA+ on HSE06's orbitals, plus the change when coupled cluster with singles, doubles and perturbative triples replaces it for 74 electrons on and around 1 Al, 5 B and 9 N, in the same cell and at the same k-point. It keeps about 8 to 11 virtual natural orbitals for each occupied one, with an MP2 correction for more. The rest of the crystal stays in RPA+.", "known_error": "It wasn't checked on this sort of defect, and was no nearer than r²SCAN to other guests' measured barriers. A larger region or more virtual orbitals moved it by up to 0.03 eV in five simple closed-shell hops.", "doubts": ["Some of these results are doubtful; see the notes after them."], "barrier_eV": 4.16, "each_run_with_its_scf_and_rpa": ["65.6 minutes on 32 vCPUs, with 35 GiB", "62.7 minutes on 32 vCPUs, with 35 GiB"], "notes_on_the_results": {"doubts": ["A doubles amplitude reaches 0.18, so one determinant may be a poor start."]}}], "warnings_in_those_runs": {"correlation_precision": "With these settings, the correlated method runs partly below double precision."}, "structures": {"about": "r²SCAN's places in the smaller cell, in Å, of the atoms near the change, at the minimum and then at the saddle, where like atoms are paired by nearness. The saddle needn't lie beside the minimum, so the arrows needn't show a single hop, and an atom's periodic image may be nearer to the guest than the place that is shown. A star marks CCSD(T)'s region.", "unit_cell_ang": [[3.61, 0.0, 0.0], [0.0, 3.61, 0.0], [0.0, 0.0, 3.61]], "supercell_ang": [[0.0, 7.219, 7.219], [7.219, 0.0, 7.219], [7.219, 7.219, 0.0]], "atoms": ["Al* 0.00 0.00 0.00 → -0.81 -0.74 1.06", "B* 1.79 -0.75 -1.77 → 0.40 -0.33 -0.36", "B* 1.80 0.68 -1.79 → 1.81 -0.05 -1.80", "N* 0.89 1.25 -0.90 → 0.94 0.89 -0.93", "N* 2.74 1.07 -2.75 → 2.67 0.88 -2.67", "N* 2.75 -1.17 -0.81 → 2.74 -0.96 -0.90", "N* 0.82 -1.15 -2.74 → 0.89 -0.95 -2.71", "N* 0.99 -1.05 1.00 → 0.97 -1.02 0.87", "N* -1.00 -1.05 -0.99 → -0.92 -0.99 -0.91", "N* -1.02 0.97 1.02 → -1.11 1.00 1.10", "N* -0.93 -0.93 2.73 → -1.10 -0.77 2.84", "B* -1.86 -0.01 1.86 → -2.02 0.21 2.08", "B* -0.02 -1.86 1.85 → 0.34 -2.18 1.60", "N* -2.73 -0.93 0.93 → -2.76 -0.94 0.93", "B* -1.85 -1.86 0.01 → -1.92 -1.93 -0.06", "N -0.93 -2.75 0.92 → -0.91 -2.78 0.89", "B -0.09 -1.97 -1.80 → 0.02 -1.88 -1.82", "B 1.80 -1.97 0.10 → 1.85 -1.91 -0.06", "B 3.64 1.86 -1.77 → 3.57 1.78 -1.76", "B 1.77 1.87 -3.64 → 1.77 1.78 -3.57", "B 3.64 -1.94 -1.78 → 3.61 -1.85 -1.79", "B 1.79 -1.94 -3.64 → 1.79 -1.85 -3.60", "B 1.81 1.92 0.07 → 1.77 1.77 0.04", "B -0.07 1.92 -1.81 → -0.03 1.77 -1.77", "N 2.70 -2.80 -2.70 → 2.70 -2.75 -2.70", "N 0.86 -2.81 -0.86 → 0.90 -2.79 -0.92", "B 3.58 -0.02 -3.58 → 3.54 -0.02 -3.53", "N 2.72 2.75 -0.86 → 2.67 2.68 -0.86", "N 0.86 2.75 -2.72 → 0.87 2.68 -2.67", "B -0.03 -0.05 -3.58 → -0.02 -0.04 -3.59", "B 3.58 -0.06 0.03 → 3.60 -0.05 0.02", "B 1.81 -0.06 1.85 → 1.81 -0.02 1.85", "B -1.85 -0.05 -1.81 → -1.84 -0.02 -1.78", "B -0.04 1.80 1.86 → -0.06 1.80 1.86", "B -1.86 1.80 0.04 → -1.86 1.79 0.06", "B -0.03 -0.04 3.63 → -0.06 0.00 3.66", "N 4.47 0.86 -0.89 → 4.48 0.88 -0.87", "N 4.46 -0.94 -2.67 → 4.47 -0.93 -2.66", "N 0.88 0.87 -4.47 → 0.88 0.87 -4.49", "N 0.87 0.86 2.72 → 0.86 0.86 2.72", "N 2.67 0.87 0.90 → 2.68 0.86 0.93", "N 2.67 -0.94 -4.47 → 2.68 -0.93 -4.49", "N -0.91 0.87 -2.67 → -0.92 0.86 -2.68", "B 1.78 -3.69 -1.78 → 1.80 -3.68 -1.81", "B 1.78 3.63 -1.78 → 1.76 3.58 -1.77", "B -1.84 -1.83 3.63 → -1.86 -1.81 3.65", "N -2.73 0.86 -0.88 → -2.73 0.86 -0.87", "N 0.87 2.72 0.96 → 0.86 2.66 0.93", "N -0.96 2.72 -0.88 → -0.93 2.66 -0.87", "B -3.63 -0.04 0.03 → -3.65 -0.02 0.02", "B -3.63 -1.83 1.84 → -3.65 -1.85 1.85", "N 0.87 -2.74 2.74 → 0.93 -2.80 2.75", "B -1.83 -3.65 1.83 → -1.84 -3.66 1.85", "N -2.76 0.87 2.75 → -2.87 0.98 2.85", "N -2.73 -2.74 2.73 → -2.73 -2.74 2.73", "B -0.04 -3.68 0.04 → 0.01 -3.69 -0.02"]}, "run_times": ["r²SCAN single point, in the DFT code, 2 runs (129 atoms): 8 to 10 s each on 16 vCPUs (AMD EPYC).", "HSE06 single point, in the DFT code, 2 runs (129 atoms): 28 to 36 s each on 16 vCPUs (AMD EPYC).", "RPA+ single point on r²SCAN's orbitals, in the DFT code, 2 runs (129 atoms): 709 to 819 s each on 32 vCPUs (AMD EPYC).", "RPA+ single point on HSE06's orbitals, in the DFT code, 2 runs (129 atoms): 969 to 974 s each on 32 vCPUs (AMD EPYC).", "CCSD(T) within RPA+ single point on HSE06's orbitals, in the DFT code, 2 runs (129 atoms): 3,765 to 3,937 s each on 32 vCPUs (AMD EPYC)."]}